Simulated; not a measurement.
{"formula": "Y2ScN3", "space_group": "P-3m1", "property": "point defect", "of": {"defect": "Y on Sc's site"}, "method": {"name": "HSE06 supercell at one k-point, with the atoms held where r²SCAN left them after a search in PBEsol, and corrected for its size", "program": "VASP 6.6.1, with our DFT code for the band gap and the permittivities, and pydefect 0.10.1 for the correction", "known_error": "This sort of defect wasn't checked systematically, but donors' levels deeper than 0.1 eV were 0.3 eV from measured ones on average, and anion vacancies' 0.5 eV."}, "notes": ["Charges from +2 to −2 were calculated, in a supercell of 54 atoms whose images lie 10.1 Å apart. There, at one mean-value k-point, away from Γ, VASP relaxed 14 defect structures with PBEsol, and then, with r²SCAN, the best at each charge that the defect held. A relaxation stops, often at its first step in the second functional, once it is predicted to gain under 4 meV more in the first or 8 meV in the second, and that gain is counted. One that runs out of steps may have up to 50 meV left. The size correction (after Kumagai and Oba) uses a static permittivity of 67 to 70 by axis.", "VASP then ran HSE06 on one of the defect's structures and on the perfect cell, with the atoms held. Those are the states that were stable in r²SCAN or might become so, and the hybrid hasn't tested any other charge. The valence-band top is the perfect cell's highest level, moved by r²SCAN's step from its k-point to the true top, and the gap of 1.0 eV is HSE06's by our DFT code.", "An electron that might trap itself beside it wasn't sought. Only the nearest neighbours are listed, so longer bonds may be left out."], "caution": "The crystal's structure or ground state is in some doubt; see the notes after the results.", "structure": {"cell": {"a": 3.373, "c": 8.256}, "sites": [["Y", "2d", "1/3", "2/3", 0.3266], ["Sc", "1a", 0, 0, 0], ["N", "1b", 0, 0, 0.5], ["N", "2d", "1/3", "2/3", 0.8458]], "relaxed_in": "r²SCAN", "starting_structure": "a calculated one from the Open Quantum Materials Database"}, "values": {"host_band_gap_eV": 0.99, "stable_charges": [0], "transition_levels": []}, "ground_state": {"method": "r²SCAN", "program": "our DFT code", "energy_above_hull_meV_per_atom": 51, "magnetic_order": "none"}, "notes_on_the_results": {"notes": ["The defect is neutral at every Fermi level, with no level found in the gap. No positive state was found to be stable in the gap. No negative state was found to be stable in the gap.", "Counting from the valence-band top, the study from r²SCAN's energies, in the same gap, has no level in the gap.", "At a charge of 0, it has 6 N at 2.39 Å, where Sc had 6 N at 2.33 Å.", "The remaining notes are on the crystal's structure and ground state.", "In r²SCAN, a gap as narrow as this crystal's is often half the real one, or less."]}, "run_times": {"this_property": ["Our DFT code, r²SCAN single point (6 atoms, 144 k-points): 4 s on 4 vCPUs (Intel Xeon 6975P-C).", "Our DFT code, HSE06 single point with band energies (6 atoms, 243 k-points, bands at 1 k-point): 21 s on 16 vCPUs (AMD EPYC).", "Our DFT code, r²SCAN single point with band energies (6 atoms, 243 k-points, bands at 4 k-points): 7 s on 4 vCPUs (Intel Xeon Platinum 8488C).", "Our DFT code, r²SCAN DFPT Γ-point phonons, permittivity and Born charges with their ground state (6 atoms, 243 k-points, 1,125-point k-mesh for the density and further k-points of its own for the field's response): 87 s on 4 vCPUs (AMD EPYC 9R45).", "pydefect, finite-size charge corrections, 11 runs: 1 to 3 s each on 4 vCPUs (AMD EPYC), summing to 18 s.", "Its runs, timed or not, include those on the perfect crystal, and the semilocal search for the defect's structures."]}}